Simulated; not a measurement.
{"film": "amorphous In–Ga–Zn oxide (In:Ga:Zn = 3:2:1)", "defect": "none", "method": "Plane-wave PAW DFT in VASP 6.6.1, with the potentials In_d, Ga_d_GW, Zn, O and H, at 450 eV, in a periodic amorphous cell of about 72 metal atoms, made self-consistent at the one k-point (¼, ¼, ¼). Each run begins with a rough one in PBEsol, which in a charged cell gives a BRMIX warning, as it starts from neutral atoms. Every run is a single point at a structure that r²SCAN relaxed in our DFT code, in a cell that a learned potential had quenched. r²SCAN and LAK are meta-GGAs, and HSE06 is a screened hybrid. A shift is a core electron's binding energy, as XPS sees it, less its element's mean in the perfect cell. An initial-state shift has no hole, and is that of the depth of r²SCAN's 1s level, for the metals too. A shift with the hole comes from the cost in total energy of taking an electron from one atom's O 1s, In 3d, Ga 2p or Zn 2p shell and out of the cell, while the valence electrons relax, without spin, and the atoms and the other core electrons are held. That cost less the 1s level's depth is set against its mean over eight O, or two atoms of that metal, drawn at random from the perfect cell, and the difference is added to the initial-state shift. So a cell's drawn atoms of one element have the same mean shift in every method, and the methods' agreement on the metals is partly by construction. The crystals were relaxed in r²SCAN in VASP, and then run likewise. In, Ga and Zn count as bonded to O within 2.65, 2.35 and 2.5 Å, and to H within 2.45, 2.2 and 2.25, and H to O within 1.3.", "film's_making": "The film is modelled by 8 cubic, periodic and stoichiometric cells of 174 atoms, with no surface and no hydrogen of their own. A learned potential cooled each from a melt, at 10 K/ps from 1,900 to 700 K, at no pressure. r²SCAN relaxed the cells to zero pressure, though a cube keeps a shear stress of about 1 GPa, and aged them: it put a vacancy (neutral, and +2) or a proton at each O, or a hydride beside each metal atom, relaxed, undid that and relaxed again, and kept any form that was over 0.04 eV lower with no O–O or metal–metal bond. A wider search can still find lower ones. A sputtered or ALD film isn't made so, and its structure may differ.", "known_errors": "An initial-state shift can have the wrong sign beside a defect: in our first 450 or so defects, r²SCAN's hole added 0.4 to 1.0 eV at a hydroxyl, and took 0.3 to 1.0 eV from a metal with trapped electrons, 0.2 ± 0.1 from a hydride's metal and 0.1 ± 0.2 from an O beside a vacancy. Beside a charged defect that was alone, with no free carriers, the shifts would be roughly 0.2 eV higher for each positive charge and lower for each negative one, which can be 100% of them, and that isn't added. The few drawn atoms leave the zero of the shifts with a hole unsure by about 0.04 eV, or 8% of a shift of 0.5 eV. In five defects' cells, a cutoff of 600 eV or four k-points moved r²SCAN's shifts by at most 0.01 eV, or 2% of their mean size. Between gases, such shifts were within about 5% of those of PySCF with all electrons, though each metal had only two or three gases. No larger cell was tried, and no second code has repeated a film.", "lab_check": "Against hydroxyls' measured O 1s shifts in eight crystalline hydroxides and oxyhydroxides, r²SCAN's were 14% (0.16 eV) off on average, mostly too small, which passes our bar of 25%. LAK's and HSE06's were 12% off. In amorphous InGaZnO₄, ZnGa₂O₄ and ZnAl₂O₄, seven separations of O 1s from a metal's line, less the same in that metal's own oxide, were 92% (0.23 eV) off in r²SCAN, which misses that bar, though the sources themselves scatter by 0.1 to 0.3 eV. The shifts of metal–metal bonds in GaSe and InSe had the right sign and were 33% too small, but are too few for a test. No shift at a vacancy or a hydride was checked.", "series": "XPS shifts: perfect cells of amorphous In–Ga–Zn oxide (In:Ga:Zn = 3:2:1)", "cell": {"name": "cell 5", "atoms": "In36 Ga24 Zn12 O102", "side_Å": 12.98, "film's_density_g/cm³": 6.15}, "atoms": [{"line": "In 3d of atom 1", "neighbours": "O at 2.11, 2.14, 2.18, 2.20, 2.29 and 2.36 Å; nearest metal Ga at 2.96 Å", "initial-state_shift_in_r²SCAN_eV": 0.09, "shift_with_the_hole_eV": {"r²SCAN": 0.07, "LAK": 0.09, "HSE06": 0.07}}, {"line": "In 3d of atom 4", "neighbours": "O at 2.02, 2.07, 2.18, 2.22, 2.30 and 2.50 Å; nearest metal In at 3.00 Å", "initial-state_shift_in_r²SCAN_eV": -0.12, "shift_with_the_hole_eV": {"r²SCAN": -0.1, "LAK": -0.12, "HSE06": -0.1}}, {"line": "Ga 2p of atom 51", "neighbours": "O at 1.91, 1.91, 1.92, 1.95 and 2.01 Å; nearest metal In at 3.08 Å", "initial-state_shift_in_r²SCAN_eV": 0.12, "shift_with_the_hole_eV": {"r²SCAN": 0.1, "LAK": 0.11, "HSE06": 0.1}}, {"line": "Ga 2p of atom 57", "neighbours": "O at 1.83, 1.85, 1.85 and 1.88 Å; nearest metal In at 3.28 Å", "initial-state_shift_in_r²SCAN_eV": -0.01, "shift_with_the_hole_eV": {"r²SCAN": 0.02, "LAK": 0.01, "HSE06": 0.02}}, {"line": "Zn 2p of atom 68", "neighbours": "O at 2.08, 2.08, 2.09, 2.09, 2.13 and 2.47 Å; nearest metal In at 2.99 Å", "initial-state_shift_in_r²SCAN_eV": -0.06, "shift_with_the_hole_eV": {"r²SCAN": -0.04, "LAK": -0.01, "HSE06": -0.04}}, {"line": "Zn 2p of atom 70", "neighbours": "O at 1.98, 1.98, 1.99, 2.05 and 2.29 Å; nearest metal Ga at 2.93 Å", "initial-state_shift_in_r²SCAN_eV": -0.18, "shift_with_the_hole_eV": {"r²SCAN": -0.2, "LAK": -0.23, "HSE06": -0.2}}, {"line": "O 1s of atom 77", "neighbours_(and_how_many_O_each_metal_has)": "Ga at 1.87 Å (4 O), In at 2.18 Å (6 O), In at 2.28 Å (6 O), In at 2.31 Å (6 O)", "initial-state_shift_in_r²SCAN_eV": 0.13, "shift_with_the_hole_eV": {"r²SCAN": 0.06, "LAK": 0.06, "HSE06": 0.07}}, {"line": "O 1s of atom 80", "neighbours_(and_how_many_O_each_metal_has)": "In at 2.06 Å (5 O), In at 2.07 Å (6 O), In at 2.14 Å (6 O)", "initial-state_shift_in_r²SCAN_eV": -0.58, "shift_with_the_hole_eV": {"r²SCAN": -0.69, "LAK": -0.69, "HSE06": -0.69}}, {"line": "O 1s of atom 87", "neighbours_(and_how_many_O_each_metal_has)": "Ga at 1.88 Å (4 O), In at 2.13 Å (6 O), In at 2.26 Å (6 O)", "initial-state_shift_in_r²SCAN_eV": -0.04, "shift_with_the_hole_eV": {"r²SCAN": -0.15, "LAK": -0.12, "HSE06": -0.16}}, {"line": "O 1s of atom 113", "neighbours_(and_how_many_O_each_metal_has)": "Ga at 2.02 Å (5 O), In at 2.09 Å (5 O), In at 2.12 Å (4 O), In at 2.35 Å (6 O)", "initial-state_shift_in_r²SCAN_eV": -0.08, "shift_with_the_hole_eV": {"r²SCAN": -0.11, "LAK": -0.11, "HSE06": -0.1}}, {"line": "O 1s of atom 137", "neighbours_(and_how_many_O_each_metal_has)": "Ga at 1.86 Å (4 O), Ga at 2.02 Å (5 O), In at 2.12 Å (6 O), In at 2.18 Å (6 O)", "initial-state_shift_in_r²SCAN_eV": 0.3, "shift_with_the_hole_eV": {"r²SCAN": 0.4, "LAK": 0.38, "HSE06": 0.42}}, {"line": "O 1s of atom 151", "neighbours_(and_how_many_O_each_metal_has)": "Ga at 1.88 Å (4 O), In at 2.09 Å (6 O), In at 2.28 Å (5 O)", "initial-state_shift_in_r²SCAN_eV": 0.02, "shift_with_the_hole_eV": {"r²SCAN": -0.09, "LAK": -0.08, "HSE06": -0.09}}, {"line": "O 1s of atom 160", "neighbours_(and_how_many_O_each_metal_has)": "Ga at 1.80 Å (4 O), Zn at 1.91 Å (5 O), Zn at 1.92 Å (4 O)", "initial-state_shift_in_r²SCAN_eV": -0.2, "shift_with_the_hole_eV": {"r²SCAN": 0.07, "LAK": 0.05, "HSE06": 0.02}}, {"line": "O 1s of atom 166", "neighbours_(and_how_many_O_each_metal_has)": "Ga at 1.84 Å (4 O), Ga at 2.08 Å (6 O), In at 2.13 Å (4 O), In at 2.39 Å (6 O)", "initial-state_shift_in_r²SCAN_eV": 0.54, "shift_with_the_hole_eV": {"r²SCAN": 0.58, "LAK": 0.58, "HSE06": 0.6}}], "initial-state_shifts_of_all_its_atoms_in_r²SCAN_eV": {"In": {"atoms": 36, "standard_deviation": 0.28, "least": -0.63, "most": 0.51, "mean_by_neighbours,_where_three_or_more_have_them": {"the 3 with 4 O": 0.32, "the 7 with 5 O": 0.1, "the 26 with 6 O": -0.06}}, "Ga": {"atoms": 24, "standard_deviation": 0.18, "least": -0.61, "most": 0.34, "mean_by_neighbours,_where_three_or_more_have_them": {"the 17 with 4 O": -0.02, "the 5 with 5 O": 0.04}}, "Zn": {"atoms": 12, "standard_deviation": 0.16, "least": -0.25, "most": 0.25, "mean_by_neighbours,_where_three_or_more_have_them": {"the 6 with 4 O": -0.01, "the 5 with 5 O": 0.02}}, "O": {"atoms": 102, "standard_deviation": 0.31, "least": -0.64, "most": 0.63, "mean_by_neighbours,_where_three_or_more_have_them": {"the 4 with Ga2Zn": 0.25, "the 18 with In2Ga": -0.16, "the 6 with In2Ga2": 0.2, "the 12 with In2GaZn": 0.08, "the 5 with In2Zn2": -0.06, "the 6 with In3": -0.21, "the 13 with In3Ga": -0.01, "the 8 with In3Zn": -0.1, "the 8 with InGa2": 0.13, "the 4 with InGa2Zn": 0.37, "the 8 with InGaZn": -0.17}}}, "mean_binding_energy_of_O_1s_less_a_metal_line's,_less_the_same_in_its_crystalline_oxide_eV": {"In 3d, against In₂O₃": {"r²SCAN": 0.09, "LAK": 0.1, "HSE06": 0.07}, "Ga 2p, against β-Ga₂O₃": {"r²SCAN": -0.33, "LAK": -0.32, "HSE06": -0.33}, "Zn 2p, against ZnO": {"r²SCAN": -0.35, "LAK": -0.36, "HSE06": -0.29}}, "mean_seconds_for_one_hole_on_16_vCPUs,_with_the_last_two_starting_from_r²SCAN's_orbitals": {"the start in PBEsol": 307, "r²SCAN": 520, "LAK": 620, "HSE06": 3191}, "run_times": ["r²SCAN ground state, with core levels and field gradients, in VASP (174 atoms): 596 s on 16 vCPUs (Intel Xeon).", "single points with a core hole in r²SCAN, then LAK, then HSE06, in VASP, 14 runs (174 atoms): 3,266 to 8,302 s each on 16 vCPUs (AMD EPYC, Intel Xeon).", "LAK ground state, with core levels and field gradients, in VASP (174 atoms): 1,084 s on 16 vCPUs (AMD EPYC).", "HSE06 ground state, with core levels and field gradients, in VASP (174 atoms): 4,157 s on 16 vCPUs (Intel Xeon)."]}